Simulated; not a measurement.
{"formula": "Mn3CrP6Te2O24", "space_group": "P1", "property": "relaxed structure and formation energy", "method": {"name": "r²SCAN+U (U = 1.7 eV on Mn and 1 eV on Cr)", "program": "dft", "known_error": "On oxides and halides with a U in our tests, it missed measured formation enthalpies by 0.03 eV per atom and volumes by 1% on average. Its competing phases and elements may have used any of our builds. Put on one zero, their energies agreed within 0.13 meV per atom in nine of ten, but about one magnetic run in fifty ended in another state."}, "notes": ["The values with spin–orbit coupling rest on a further run, with no atom moved and the spins started along c. All the others leave it out.", "The hull is built from a list of measured and predicted phases of these elements, in the same method. Most of those were relaxed by a learned potential and then loosely by DFT, which in a few left the potential's cell as it was.", "The energies of the metals with a U, and of O₂, F₂ and Cl₂, each have a shift that is fitted to measured formation enthalpies.", "A label such as Mn1 counts that element's sites, in the structure's order.", "Its gap is called direct or indirect in the zone of the magnetic cell, which is twice as large as the crystal's primitive cell and folds its bands.", "In our tests on oxides, the gap in r²SCAN with a U missed measured ones by 0.5 eV on average, and was about as often too wide as too narrow.", "r²SCAN+U can choose the wrong magnetic order, or give one to a crystal that really has none.", "With a U, an order of the d orbitals can distort a crystal far more than it really does."], "caution": "Some of these results are doubtful; see the notes after them.", "values": {"formation_energy_eV_per_atom": -2.17, "energy_above_hull_meV_per_atom": 54, "band_gap_eV": 1.3, "gap_is_direct": true, "least_direct_gap_eV": 1.3, "density_g_per_cm3": 3.73, "volume_Å3_per_atom": 12.89, "magnetic_order": "antiferromagnetic", "kind_of_order_is_decided_in_this_method": false, "net_moment_μB_per_formula_unit": 0.0, "formation_energy_with_spin_orbit_eV_per_atom": -2.166, "band_gap_with_spin_orbit_eV": 1.3, "dimensions_of_bonding": 3, "is_polar": true, "nearest_neighbours_Å": {"P–O": 1.49, "Mn–O": 1.89, "Te–O": 1.9, "Cr–O": 1.92}, "neighbours": {"Mn1": "5 O at 1.98 to 2.37 Å", "Mn2": "5 O at 1.89 to 2.17 Å [MnO₅ square pyramid; 1 more O at 2.84 Å]", "Mn3": "5 O (4 at 2.05 to 2.18 and 1 at 2.48 Å)", "Cr": "6 O at 1.92 to 2.06 Å [CrO₆ octahedron, angles 84 to 98°]", "P1, P2, P3, P4, P5 and P6": "4 O at 1.49 to 1.63 Å", "Te1": "4 O at 1.92 to 2.11 Å", "Te2": "4 O (1 at 1.90, 2 at 1.93 and 1 at 2.38 Å) [TeO₃ trigonal pyramid]", "O1, O3, O4, O6 and O7": "1 P at 1.50 to 1.54 Å and 1 Mn at 1.96 to 2.17 Å (P–O–Mn 116 to 134°)", "O2, O11, O15, O17 and O19": "1 P at 1.49 to 1.53 Å and 1 Cr at 1.92 to 2.02 Å (P–O–Cr 129 to 153°)", "O5, O9, O10, O12, O14 and O20": "1 P at 1.54 to 1.63 Å and 1 Te at 1.90 to 2.07 Å (P–O–Te 123 to 152°)", "O8, O22 and O24": "1 P at 1.51 to 1.54 Å and 1 Mn at 1.89 to 1.91 Å (P–O–Mn 133 to 155°)", "O13": "1 P at 1.58 Å, 1 Te at 2.11 Å (P–O–Te 125°) and 1 Mn at 2.48 Å", "O16": "1 P at 1.55 Å, 1 Mn at 2.14 Å and 1 Te at 2.38 Å", "O18": "1 P at 1.53 Å and 2 Mn at 2.09 and 2.18 Å", "O21": "1 P at 1.55 Å, 1 Cr at 2.06 Å and 1 Mn at 2.23 Å", "O23": "1 P at 1.52 Å and 2 Mn at 2.10 and 2.37 Å"}, "shortest_distances_of_other_pairs_Å": {"Mn–Mn": 3.3, "Mn–Cr": 3.78}, "lowest_mixture_of_other_formulas": [{"formula": "Mn7(P2O7)4", "space_group": "C222_1", "share_of_atoms": 0.478, "formation_energy_eV_per_atom": -2.424, "structure_is_from": "the Materials Project"}, {"formula": "P2Te2O9", "space_group": "Cc", "share_of_atoms": 0.217, "formation_energy_eV_per_atom": -1.856, "structure_is_from": "the Materials Project"}, {"formula": "CrPO4", "space_group": "Imma", "share_of_atoms": 0.167, "formation_energy_eV_per_atom": -2.47, "structure_is_from": "the Materials Project"}, {"formula": "P2Te4O13", "space_group": "P2_1/c", "share_of_atoms": 0.106, "formation_energy_eV_per_atom": -1.643, "structure_is_from": "the Materials Project"}, {"formula": "MnPO4", "space_group": "P2_1/c", "share_of_atoms": 0.033, "formation_energy_eV_per_atom": -2.34, "structure_is_by_analogy": true}], "energy_above_that_mixture_meV_per_atom": 54}, "structure": {"cell": {"a": 7.878, "b": 8.14, "c": 9.276, "alpha": 93.84, "beta": 112.7, "gamma": 117.59}, "sites": [["Mn", "1a", 0, 0, 0], ["Mn", "1a", 0.1422, 0.4571, 0.6102], ["Mn", "1a", 0.8289, 0.7527, 0.6255], ["Cr", "1a", 0.7572, 0.2917, 0.0505], ["P", "1a", 0.2471, 0.6681, 0.3544], ["P", "1a", 0.3036, 0.8987, 0.911], ["P", "1a", 0.6099, 0.5228, 0.7986], ["P", "1a", 0.6771, 0.3982, 0.3426], ["P", "1a", 0.8677, 0.1776, 0.7585], ["P", "1a", 0.9239, 0.0739, 0.2959], ["Te", "1a", 0.3963, 0.1274, 0.5091], ["Te", "1a", 0.4785, 0.6482, 0.153], ["O", "1a", 0.0191, 0.1647, 0.4759], ["O", "1a", 0.0699, 0.5028, 0.2013], ["O", "1a", 0.1037, 0.1036, 0.2519], ["O", "1a", 0.119, 0.7676, 0.7403], ["O", "1a", 0.2089, 0.8343, 0.3804], ["O", "1a", 0.2342, 0.9521, 0.0274], ["O", "1a", 0.3161, 0.6069, 0.5088], ["O", "1a", 0.3803, 0.4543, 0.7733], ["O", "1a", 0.4025, 0.77, 0.9884], ["O", "1a", 0.4553, 0.7725, 0.3227], ["O", "1a", 0.4769, 0.0718, 0.8906], ["O", "1a", 0.5258, 0.202, 0.3676], ["O", "1a", 0.6005, 0.4263, 0.6405], ["O", "1a", 0.6192, 0.0728, 0.63], ["O", "1a", 0.621, 0.3621, 0.1638], ["O", "1a", 0.6271, 0.5537, 0.3831], ["O", "1a", 0.7341, 0.4783, 0.942], ["O", "1a", 0.7366, 0.7403, 0.8194], ["O", "1a", 0.7711, 0.1242, 0.1848], ["O", "1a", 0.7811, 0.8385, 0.2539], ["O", "1a", 0.8898, 0.204, 0.933], ["O", "1a", 0.9114, 0.47, 0.4546], ["O", "1a", 0.9436, 0.0413, 0.7379], ["O", "1a", 0.9946, 0.3736, 0.7372]], "relaxed_in": "r²SCAN+U (U = 1.7 eV on Mn and 1 eV on Cr)", "before_relaxation": {"source": "a calculated one from the Materials Project", "space_group": "R3", "cell": {"a": 8.822, "c": 21.466}, "sites": [["Mn", "3a", 0, 0, 0], ["Mn", "3a", 0, 0, 0.1912], ["Mn", "3a", 0, 0, 0.4957], ["Cr", "3a", 0, 0, 0.6993], ["P", "9b", 0.0313, 0.6687, 0.7605], ["P", "9b", 0.0408, 0.3736, 0.2623], ["Te", "3a", 0, 0, 0.3456], ["Te", "3a", 0, 0, 0.8523], ["O", "9b", 0.003, 0.8323, 0.7644], ["O", "9b", 0.0087, 0.1818, 0.2706], ["O", "9b", 0.0112, 0.202, 0.6537], ["O", "9b", 0.1184, 0.6683, 0.8208], ["O", "9b", 0.1233, 0.6668, 0.7012], ["O", "9b", 0.1287, 0.4559, 0.2014], ["O", "9b", 0.1626, 0.6675, 0.0878], ["O", "9b", 0.1679, 0.4885, 0.589]]}}, "notes_on_the_results": {"notes": ["A learned potential took the first steps in at least one of the crystal's relaxations, and DFT finished the one that gave this structure. No distortion of lower symmetry was looked for, except any that an order of spins or orbitals brings, so the crystal may be unstable against one.", "The crystal's relaxation began in space group R3 with 36 atoms in the primitive cell, and didn't keep that symmetry.", "Through its 5 O, Mn1 shares edges with 1 Mn and 1 P, and corners with 1 Cr and 3 P. Through its 5 O, Mn2 shares corners with 5 P. Through its 5 O, Mn3 shares edges with 1 Mn and 1 P, and corners with 3 P and 2 Te. Through its 6 O, Cr shares corners with 1 Mn and 6 P. Through its 4 O, each P shares an edge with 0 to 1 Mn, and corners with 1 to 2 Mn, 1 Cr and 1 to 2 Te. Through its 4 O, each Te shares corners with 1 Mn and 4 P.", "The formation energy is relative to Mn's fitted energy, Cr's fitted energy, black P (measured enthalpies usually start from red P or else from white P, which lies higher), trigonal Te and O₂'s fitted energy.", "No other structure of this formula was found to lie lower.", "The magnetic order is undecided, since the lowest states are too close to rank with confidence.", "The gap depends on the order: in r²SCAN+U, though on other k-points, another state, with a net moment of 7.0 μB per formula unit, has a gap that is about 0.1 eV narrower.", "Occupations of the d shells' natural orbitals, out of 1 for each spin, with U = 1 eV on Cr and 1.7 eV on Mn: Mn1, majority 1.00 × 2, 0.99 × 2, 0.98 and minority 0.09, 0.05, 0.04, 0.03, 0.02; Mn3, majority 1.00 × 2, 0.99 × 3 and minority 0.07, 0.06, 0.04, 0.03, 0.02; Mn2, majority 1.00, 0.99 × 2, 0.98, 0.43 and minority 0.23, 0.11, 0.08, 0.07, 0.06; Cr, majority 0.98, 0.97 × 2, 0.28, 0.26 and minority 0.23, 0.21, 0.09, 0.08, 0.07.", "The electrons with a U may settle in several states, and this is the lowest that a search found in this cell. The orbitals with a U have less symmetry than the starting structure, and the atoms were free to follow."]}, "run_times": {"relaxation_and_ground_state": ["The learned potential PET-OMat, first guess at the structure, which DFT may not use (36 atoms): 14 s on 4 vCPUs (AMD EPYC).", "r²SCAN+U single point, 162 runs (spin-polarised): from 11 s (36 atoms, 12 k-points, light settings) to 3.7 min (72 atoms, 48 k-points) on 16 vCPUs (AMD EPYC), summing to 2.5 h.", "r²SCAN+U search for the lowest filling of the orbitals, 7 runs (36 atoms, spin-polarised, light settings): from 69 s to 18 min (both of those: 8 k-points) on 4 vCPUs, summing to 60 min.", "r²SCAN+U search for the lowest filling of the orbitals (72 atoms, 4 k-points, spin-polarised, light settings): 38 s on 16 vCPUs (Intel Xeon).", "r²SCAN+U relaxation, 22 runs (spin-polarised): from 38 s (36 atoms, 3×3×3 k-mesh, 2 steps) to 22 min (72 atoms, 48 k-points, 28 steps) on 16 vCPUs (AMD EPYC), summing to 2.3 h.", "r²SCAN+U single point, 16 runs (spin-polarised, light settings): from 40 s (36 atoms, 4×4×4 k-mesh) to 83 s (72 atoms, 32 k-points) on 16 vCPUs (AMD EPYC), summing to 15 min.", "r²SCAN+U relaxation, unconverged (36 atoms, 98 k-points, spin-polarised, 40 steps): 1.9 h on 16 vCPUs (AMD EPYC).", "r²SCAN+U relaxation, with its SCF unconverged, 2 runs (72 atoms, 49 k-points, spin-polarised, 3 steps): 1.9 to 2.6 h each on 16 vCPUs (AMD EPYC).", "r²SCAN+U relaxation, out of memory (72 atoms, 49 k-points, spin-polarised): 11 s on 32 vCPUs (AMD EPYC).", "r²SCAN+U relaxation, 4 runs (spin-polarised): from 41 s (36 atoms, 3×3×3 k-mesh, 3 steps) to 9.7 min (36 atoms, 80 k-points, 21 steps) on 16 vCPUs (Intel Xeon), summing to 16 min.", "r²SCAN+U single point, 60 runs (spin-polarised): from 26 s (72 atoms, 12 k-points, light settings) to 8.7 min (72 atoms, 48 k-points) on 16 vCPUs (Intel Xeon), summing to 75 min.", "r²SCAN+U single point (36 atoms, 3×3×3 k-mesh, spin-polarised): 3.9 min on 4 vCPUs (Intel Xeon).", "r²SCAN+U single point with band energies, 3 runs (72 atoms, spin-polarised): from 65 s (8 k-points, bands at 12 k-points) to 8.4 min (48 k-points, bands at 29 k-points) on 16 vCPUs (Intel Xeon), summing to 16 min.", "r²SCAN+U+SOC single point with band energies (72 atoms, 8 k-points, bands at 12 k-points): 21 min on 32 vCPUs (Intel Xeon).", "Together these used 227 vCPU-hours."]}}